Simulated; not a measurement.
{"formula": "Ca2Cu7Al12", "space_group": "P-3", "property": "relaxed structure and formation energy", "method": {"name": "r²SCAN", "program": "dft", "known_error": "On alloys and other crystals with few anions or none in our tests, it missed measured formation enthalpies by 0.05 eV per atom and volumes by 1.5% on average. Its competing phases and elements may have used any of our builds. Put on one zero, their energies agreed within 0.13 meV per atom in nine of ten, but about one magnetic run in fifty ended in another state."}, "notes": ["A learned potential took the relaxation's first steps, and DFT finished it. No distortion of lower symmetry was looked for, except any that an order of spins or orbitals brings, so the crystal may be unstable against one.", "The hull is built from a list of measured and predicted phases of these elements, in the same method. Most of those were relaxed by a learned potential and then loosely by DFT, which in a few left the potential's cell as it was.", "In our tests the cohesive energies of 22 transition metals missed by 0.4 eV per atom on average, and a compound carries its elements' errors in proportion.", "The states at the Fermi level are averaged over about 0.1 eV.", "A label such as Cu1 counts that element's sites, in the structure's order.", "The formation energy is relative to fcc Ca, fcc Cu and fcc Al.", "Our list of phases has no other structure of this formula, so none was compared."], "structure": {"cell": {"a": 10.001, "c": 3.929}, "sites": [["Ca", "2d", "1/3", "2/3", 0.2417], ["Cu", "1a", 0, 0, 0], ["Cu", "6g", 0.1199, 0.4089, 0.7441], ["Al", "6g", 0.0488, 0.6165, 0.7479], ["Al", "6g", 0.1157, 0.8503, 0.2428]], "relaxed_in": "r²SCAN", "before_relaxation": {"source": "a calculated one from the Alexandria database", "space_group": "P-3", "cell": {"a": 10.073, "c": 3.966}, "sites": [["Ca", "2d", "1/3", "2/3", 0.2427], ["Cu", "1a", 0, 0, 0], ["Cu", "6g", 0.1212, 0.4098, 0.7448], ["Al", "6g", 0.0479, 0.6156, 0.7483], ["Al", "6g", 0.1158, 0.8494, 0.245]]}}, "values": {"formation_energy_eV_per_atom": -0.251, "energy_above_hull_meV_per_atom": 62, "cohesive_energy_eV_per_atom": 3.8, "band_gap_eV": 0.0, "states_at_fermi_level_per_eV_per_atom": 0.3, "unenhanced_sommerfeld_coefficient_mJ_per_K2_per_mol_of_atoms": 0.7, "density_g_per_cm3": 4.14, "volume_Å3_per_atom": 16.21, "magnetic_order": "none", "dimensions_of_bonding": 3, "is_polar": false, "nearest_neighbours_Å": {"Cu–Al": 2.48, "Ca–Cu": 3.09}, "neighbours": {"Ca": "6 Cu (3 at 3.09 and 3 at 3.10 Å) and 12 Al at 3.27 to 3.48 Å", "Cu1": "6 Al at 2.49 Å", "Cu2": "7 Al at 2.48 to 2.54 Å and 2 Ca at 3.09 and 3.10 Å", "Al1": "4 Cu at 2.49 to 2.54 Å, 5 Al at 2.77 to 2.88 Å and 3 Ca (1 at 3.27, 1 at 3.30 and 1 at 3.44 Å)", "Al2": "4 Cu at 2.48 to 2.54 Å, 7 Al at 2.77 to 3.07 Å and 1 Ca at 3.48 Å"}, "shortest_distances_of_other_pairs_Å": {"Cu–Cu": 3.78, "Ca–Ca": 3.93}, "lowest_mixture_of_other_formulas": [{"formula": "CaCu4Al8", "space_group": "I4/mmm", "share_of_atoms": 0.413, "formation_energy_eV_per_atom": -0.288, "structure_is_from": "the Materials Project"}, {"formula": "CaCu2Al5", "space_group": "Immm", "share_of_atoms": 0.349, "formation_energy_eV_per_atom": -0.323, "structure_is_from": "Alexandria"}, {"formula": "CaCu6Al5", "space_group": "Fddd", "share_of_atoms": 0.238, "formation_energy_eV_per_atom": -0.342, "structure_is_by_analogy": true}], "energy_above_that_mixture_meV_per_atom": 62}, "notes_on_the_results": {"notes": ["No lower state came from starting with parallel spins."]}, "run_times": {"relaxation_and_ground_state": ["The learned potential PET-MAD, first guess at the structure, which DFT may not use (21 atoms): 13 s on 4 vCPUs (Intel Xeon).", "r²SCAN single point, 2 runs (21 atoms): 15 s (84 k-points, light settings) and 18 s (36 k-points, spin-polarised) on 4 vCPUs (AMD EPYC).", "r²SCAN single point, 3 runs (21 atoms): from 12 s (84 k-points, spin-polarised, light settings) to 15 s (325 k-points) on 16 vCPUs (AMD EPYC), summing to 40 s.", "r²SCAN relaxation (21 atoms, 144 k-points, 4 steps): 16 s on 16 vCPUs (AMD EPYC).", "r²SCAN single point with band energies (21 atoms, 144 k-points, bands at 116 k-points): 15 s on 16 vCPUs (AMD EPYC).", "Together these used 22 vCPU-minutes."]}}